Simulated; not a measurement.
{"formula": "YCuP2", "space_group": "P4/nmm", "property": "Seebeck coefficient against doping and temperature", "of": {"carriers": "holes"}, "method": {"name": "Boltzmann equation at a constant relaxation time, on HSE06's bands with spin–orbit coupling, as our own script fitted them to its levels and r²SCAN's", "program": "The DFT code and BoltzTraP2 26.3.1", "known_error": "In our tests on five undoped semimetals at 300 K, it had the wrong sign in two, and missed the measured coefficients by 8 to 79 μV/K, while it gave another, Fe₂VAl, a false gap of about 1 eV. In later tests with the DFT code on ScAs and WSi₂, whose bands overlap by over 1 eV, it had the right signs, and missed their small coefficients by up to 7 μV/K. Our only test on a doped crystal whose bands overlap by over 0.1 eV in r²SCAN was Cu₃SbSe₄, which is really a semiconductor, and there it missed measured coefficients by up to 370 μV/K."}, "notes": ["Each mass is that of one parabolic band with as many holes and the same conductivity or Seebeck coefficient. Those are of the holes alone, and count the undoped crystal's own among them.", "While one sign of carrier conducts, the coefficient depends on how the relaxation time changes with energy, and not on its length. The second set of values has scattering in proportion to the density of states, which in doped crystals missed measurements by more, nearly always falling short, and sometimes had the wrong sign. Among undoped semimetals it had the measured sign in CoSi, NbP, NbAs, TaAs and ScAs, but on r²SCAN's bands not in Fe₂VAl.", "Doping only moves the Fermi level in the static crystal's bands, which is crude at 10²¹ per cm³. Phonon drag and polarons are left out, and whether the crystal can be so doped or so heated isn't calculated.", "The remaining notes are on the crystal's structure and ground state.", "A real form can lie above another if it is made at high pressure or temperature. DFT can also misrank two forms, as r²SCAN puts rutile above anatase, and hcp Co above bcc."], "caution": "Some of these results are doubtful; see the notes after them.", "structure": {"origin_choice": 2, "cell": {"a": 3.716, "c": 9.772}, "sites": [["Y", "2c", 0.25, 0.25, 0.2688], ["Cu", "2a", 0.75, 0.25, 0], ["P", "2b", 0.75, 0.25, 0.5], ["P", "2c", 0.25, 0.25, 0.8478]], "relaxed_in": "r²SCAN", "starting_structure": "a measured one from the Crystallography Open Database"}, "values": {"seebeck_coefficient_microvolt_per_K": null}, "ground_state": {"method": "r²SCAN", "program": "dft", "energy_above_hull_meV_per_atom": 29, "magnetic_order": "none"}, "notes_on_the_results": {"notes": ["The interpolation misses further points by about 18 meV, which is more than our check allows. So the figures are only a guide, and aren't counted as this crystal's values.", "The bands are r²SCAN's, corrected by a fit to HSE06's own levels at 90 k-points. Near the edges the fit misses a point that is left out of it by about 22 meV, on average.", "The bands have an overlap of 1.27 eV, against an overlap of 1.11 eV in r²SCAN with spin–orbit coupling. A narrow gap or an overlap can change much with the method, and these results with it.", "Within 0.3 eV of their top, the valence bands have maxima at Z (one valley) and at Z (one valley, 0.02 eV lower). Valleys with a barrier of under 15 meV between them count as one.", "BoltzTraP2 interpolated the bands from 701 k-points that symmetry leaves distinct, and misses further points in and around the overlap by about 18 meV.", "If the real crystal has a gap, even HSE06 may leave it too narrow or closed, since the structure was relaxed without one, which can move the bonds that set it.", "The undoped crystal's own electrons and holes change the coefficient by 10 μV/K or more up to 10²¹ per cm³ at 300 K, up to 10²¹ at 600 K and up to 10²¹ at 900 K, and the second set's often at heavier doping and lower temperature too. Those values, of which some even have their sign reversed, hang on the overlap, and on giving electrons and holes the same relaxation time.", "The undoped values hang on the overlap, and the coefficient above all on the assumption that electrons and holes have the same relaxation time.", "The values without an axis are for grains of all orientations side by side. It can conduct under 5% as well along c as it does at best, so the coefficient there is of little use, and a few carriers of the other sign can set it.", "No doping that was calculated gives the coefficient the carriers' own sign, so they have no power factor.", "The remaining notes are on the crystal's structure and ground state.", "The crystal's relaxation began in space group Cmme with 8 atoms in the primitive cell, and ended within 0.03 Å of the higher symmetry of space group P4/nmm.", "Another structure of this formula, one built by analogy in space group Pnma, lies 18 meV per atom below the crystal."]}, "run_times": {"this_property": ["r²SCAN+SOC single point with band energies, 9 runs (8 atoms, 384 k-points): from 11 s (bands at 6 k-points) to 35 s (bands at 129 k-points) on 16 vCPUs (AMD EPYC), summing to 3.2 min.", "Gaussian-process model of a hybrid's correction to the bands, 5 runs: 1 to 2 s each on 4 vCPUs (Intel Xeon), summing to 6 s.", "HSE06+SOC single point with band energies, 4 runs (8 atoms, 36 k-points, light settings): from 5.5 min to 7.0 min (both of those: bands at 19 k-points) on 16 vCPUs (AMD EPYC), summing to 26 min.", "BoltzTraP2, band interpolation and Boltzmann transport (8 atoms, 10 bands, 701 irreducible k-points): 19 s on 4 vCPUs (Intel Xeon).", "BoltzTraP2, band interpolation and search for valleys (8 atoms, 10 bands, 701 irreducible k-points): 17 s on 4 vCPUs (Intel Xeon).", "Together these used 7.7 vCPU-hours."]}}